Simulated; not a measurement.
{"formula": "Te17Se12", "space_group": "P1", "property": "electric field gradients and quadrupole couplings", "method": {"name": "r²SCAN+rVV10", "program": "dft", "known_error": "In our tests on 74 crystals, 83 quadrupole couplings of various elements lay typically 10% from the measured ones, and within 25% four times in five, though small ones can be far off."}, "notes": ["The gradients are for atoms at rest. Vzz is the tensor's principal value of largest size. A site's number counts its element's sites in the structure's order.", "Spin–orbit coupling is left out, which can move the gradients at and beside Te. In our tests it moved some heavy elements' by next to nothing, and Bi's in Bi₂Se₃ by over half.", "The remaining notes are on the crystal's structure and ground state.", "Without spin–orbit coupling, a narrow gap in r²SCAN+rVV10 of a compound of Sb, Te, Hg or Tl can be too wide as well as too narrow."], "caution": "Some of these results are doubtful; see the notes after them.", "structure": {"cell": {"a": 10.104, "b": 11.269, "c": 11.452, "alpha": 120.46, "beta": 97.65, "gamma": 107.41}, "sites": [["Te", "1a", 0, 0, 0], ["Te", "1a", -0.0047, 0.153, 0.4263], ["Te", "1a", 0.1257, 0.4311, 0.9734], ["Te", "1a", 0.1343, 0.7066, 0.5882], ["Te", "1a", 0.1198, 0.6983, 0.3438], ["Te", "1a", 0.2851, 1.0415, 0.3173], ["Te", "1a", 0.4146, 0.7624, 0.7158], ["Te", "1a", 0.3846, 0.4607, 0.3179], ["Te", "1a", 0.3763, 0.7765, 0.0582], ["Te", "1a", 0.4329, 0.4399, 0.0771], ["Te", "1a", 0.5309, 0.11, 0.9454], ["Te", "1a", 0.5588, 0.6309, 0.9238], ["Te", "1a", 0.5396, 1.0219, 0.6021], ["Te", "1a", 0.6796, 0.5469, 0.4618], ["Te", "1a", 0.6354, 0.2024, 0.509], ["Te", "1a", 0.7936, 0.4969, 0.7742], ["Te", "1a", 0.8077, 1.0284, 0.7023], ["Se", "1a", 0.0603, 0.3884, 0.162], ["Se", "1a", 0.0472, 0.8376, 0.0765], ["Se", "1a", 0.1651, 0.3909, 0.6632], ["Se", "1a", 0.1956, 1.0134, 0.5025], ["Se", "1a", 0.3015, 0.1434, 0.8802], ["Se", "1a", 0.3989, 0.4751, 0.6296], ["Se", "1a", 0.4883, 1.0718, 0.1423], ["Se", "1a", 0.5879, 0.7943, 0.2229], ["Se", "1a", 0.8163, 0.7974, 0.4898], ["Se", "1a", 0.7865, 1.033, 0.0893], ["Se", "1a", 0.8504, 0.424, 0.9423], ["Se", "1a", 0.897, 0.2784, 0.315]], "relaxed_in": "r²SCAN+rVV10", "starting_structure": "a calculated one from the Alexandria database"}, "values": {"sites": {"Te1": {"Vzz_1e21_V_per_m2": -91.9, "asymmetry": 0.31}, "Te2": {"Vzz_1e21_V_per_m2": -94.9, "asymmetry": 0.28}, "Te3": {"Vzz_1e21_V_per_m2": -73.5, "asymmetry": 0.47}, "Te4": {"Vzz_1e21_V_per_m2": -74.6, "asymmetry": 0.46}, "Te5": {"Vzz_1e21_V_per_m2": -97.5, "asymmetry": 0.29}, "Te6": {"Vzz_1e21_V_per_m2": -78.6, "asymmetry": 0.19}, "Te7": {"Vzz_1e21_V_per_m2": -85.2, "asymmetry": 0.42}, "Te8": {"Vzz_1e21_V_per_m2": -86.3, "asymmetry": 0.3}, "Te9": {"Vzz_1e21_V_per_m2": -24.9, "asymmetry": 0.83}, "Te10": {"Vzz_1e21_V_per_m2": -65.8, "asymmetry": 0.49}, "Te11": {"Vzz_1e21_V_per_m2": -61.5, "asymmetry": 0.4}, "Te12": {"Vzz_1e21_V_per_m2": -81.1, "asymmetry": 0.69}, "Te13": {"Vzz_1e21_V_per_m2": -77.1, "asymmetry": 0.28}, "Te14": {"Vzz_1e21_V_per_m2": -75.8, "asymmetry": 0.57}, "Te15": {"Vzz_1e21_V_per_m2": -64.9, "asymmetry": 0.37}, "Te16": {"Vzz_1e21_V_per_m2": -66.5, "asymmetry": 0.37}, "Te17": {"Vzz_1e21_V_per_m2": -84.1, "asymmetry": 0.4}, "Se1": {"Vzz_1e21_V_per_m2": 41.1, "asymmetry": 0.55, "Vzz_axis": "towards a neighbouring Te"}, "Se2": {"Vzz_1e21_V_per_m2": -44.4, "asymmetry": 0.46, "Vzz_axis": "at 89° to its shortest bond (to Te)"}, "Se3": {"Vzz_1e21_V_per_m2": -56.8, "asymmetry": 0.44, "Vzz_axis": "at 89° to its shortest bond (to Se)"}, "Se4": {"Vzz_1e21_V_per_m2": 33.0, "asymmetry": 0.68, "Vzz_axis": "towards a neighbouring Te"}, "Se5": {"Vzz_1e21_V_per_m2": -46.6, "asymmetry": 0.4, "Vzz_axis": "at 89° to its shortest bond (to Te)"}, "Se6": {"Vzz_1e21_V_per_m2": 27.3, "asymmetry": 0.15, "Vzz_axis": "towards a neighbouring Se"}, "Se7": {"Vzz_1e21_V_per_m2": -43.2, "asymmetry": 0.66, "Vzz_axis": "at 88° to its shortest bond (to Te)"}, "Se8": {"Vzz_1e21_V_per_m2": 41.4, "asymmetry": 0.52, "Vzz_axis": "towards a neighbouring Te"}, "Se9": {"Vzz_1e21_V_per_m2": -48.0, "asymmetry": 0.5, "Vzz_axis": "at 88° to its shortest bond (to Te)"}, "Se10": {"Vzz_1e21_V_per_m2": -52.6, "asymmetry": 0.49, "Vzz_axis": "at 89° to its shortest bond (to Se)"}, "Se11": {"Vzz_1e21_V_per_m2": -41.9, "asymmetry": 0.88, "Vzz_axis": "at 88° to its shortest bond (to Te)"}, "Se12": {"Vzz_1e21_V_per_m2": -47.6, "asymmetry": 0.56, "Vzz_axis": "at 89° to its shortest bond (to Se)"}}}, "ground_state": {"method": "r²SCAN+rVV10", "program": "dft", "energy_above_hull_meV_per_atom": 124, "magnetic_order": "none"}, "notes_on_the_results": {"notes": ["By Löwdin's projections, Se10's p orbital along the axis of Vzz holds 1.81 electrons, and the two across it 1.17 each on average; Se3's p orbital along the axis of Vzz holds 1.86 electrons, and the two across it 1.17 each on average; Se9's p orbital along the axis of Vzz holds 1.82 electrons, and the two across it 1.21 each on average. These counts move charge from anions to cations, so they compare only between sites with like neighbours, and to about 0.03 electron. In our tests such counts followed large changes of a gradient, but not always those of about 10%.", "Where the asymmetry is near 1, Vzz's sign and axis say little.", "The remaining notes are on the crystal's structure and ground state.", "The crystal's relaxation moved far from the starting structure."]}, "run_times": {"this_property": ["r²SCAN+rVV10 single point with electric field gradients (29 atoms, 48 k-points): 96 s on 16 vCPUs (AMD EPYC).", "r²SCAN+rVV10 single point (29 atoms, 48 k-points): 2.5 min on 16 vCPUs (AMD EPYC).", "Together these used 66 vCPU-minutes."]}}